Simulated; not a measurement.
{"formula": "NaBS2", "space_group": "R-3c", "property": "orbital make-up of the electronic states", "method": {"name": "r²SCAN, with Löwdin's projections of the states", "program": "our DFT code", "known_error": "In our tests on 61 crystals, our DFT code and VASP agreed within 0.05 eV on a centre and 1 point on a share nine times in ten, but another choice of orbitals often changes a share by 10 to 60% of itself, and typically moves a centre by 0.1 eV, or by 0.3 for an early metal's d and 0.7 for a metal's p."}, "notes": ["Our DFT code projects the states on free atoms' orbitals, made orthogonal by Löwdin's method, and our own script averages over energy, so counts and shares are approximate.", "A shell's centre is the mean energy of the middle 80% of its filled states, over all its element's atoms, and its marks are the means around their 10% and 90% points. Its count includes its share of the bonds, so a formally empty shell has one too.", "Energies are from the valence-band top, and states are counted down to −17 eV. A shell may have gaps between its marks, so its centre is a mean and needn't be a level. Weight in a distant band can pull a mark far out, and the centre too.", "The shares of the highest filled and the lowest empty state are means over any states that are degenerate with them. Those within 0.3 eV can differ, since a flatter band nearby can outweigh that state.", "The rest of the states lies in shells that aren't named, such as most elements' outer s, or in no orbital, as between the atoms. Most metals' empty p shells aren't projected on, so their neighbours' counts and shares take in part of that weight.", "The remaining notes are on the crystal's structure and ground state.", "The gap in r²SCAN is typically 20 to 30% too narrow, by our tests."], "values": {"filled_shells": {"B 2p": {"electrons_per_atom": 2.3, "centre_eV": null, "lower_mark_eV": null, "upper_mark_eV": -2.3}, "S 3p": {"electrons_per_atom": 4.6, "centre_eV": -2.63, "lower_mark_eV": -6.3, "upper_mark_eV": -0.7}}, "shares_within_0.3_eV_of_the_valence_band_top_percent": {"S 3p": 96, "B 2p": 2, "the rest": 2}, "shares_within_0.3_eV_of_the_conduction_band_bottom_percent": {"B 2p": 63, "S 3p": 24, "the rest": 12}, "shares_of_the_highest_filled_state_percent": {"S 3p": 98, "B 2p": 1, "the rest": 2}, "shares_of_the_lowest_empty_state_percent": {"B 2p": 65, "S 3p": 23, "the rest": 11}}, "structure": {"cell": {"a": 15.09, "c": 7.475}, "sites": [["Na", "18e", 0.4624, 0, 0.25], ["B", "18e", 0.1182, 0, 0.25], ["S", "18e", 0.2354, 0, 0.25], ["S", "18e", 0.8764, 0, 0.25]], "relaxed_in": "r²SCAN", "starting_structure": "a measured one from the Crystallography Open Database"}, "ground_state": {"method": "r²SCAN", "program": "our DFT code", "energy_above_hull_meV_per_atom": 3, "magnetic_order": "none"}, "notes_on_the_results": {"notes": ["Part of B 2p lies far down, among the s bands, which pull its lower mark down to −13.3 eV, and can pull its centre too, which comes out at −6.35 eV, so neither is given as a value."]}, "run_times": {"this_property": ["Our DFT code, r²SCAN single point with density of states (24 atoms, 4×4×4 k-mesh, 9×9×9 k-mesh for the density of states): 26 s on 16 vCPUs (AMD EPYC)."]}}